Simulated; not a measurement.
{"property": "binding energies and charge levels of a defect pair", "host": "wurtzite AlN", "formula": "AlN", "space_group": "P6_3mc", "defect": "Ge on a site of Al next to O on a site of N", "symbol": "Ge_Al–O_N", "method": "The defects' values and the gaps are calculated by DFT, and not measured. The main ones are the hybrid HSE06's, with PBE0's and r²SCAN's beside them where those were obtained. The program is the DFT code, a plane-wave PAW code, at 420 eV, with one mean-value k-point in each supercell. In every functional the cell is held at r²SCAN's lattice, and the host's sites and the distances between them are r²SCAN's. At each charge r²SCAN relaxed many starts in the small cell (sites, bonds made or broken, spins and random moves), and the best of those in the main cell. HSE06 then relaxed the best few at the charges that might be stable, with further starts where a carrier might settle on one atom. PBE0, whose gap is wider, relaxed HSE06's lowest states again. Charged cells have Kumagai and Oba's correction (Phys. Rev. B 89, 195205), by our own code, with the static permittivity. Band edges are the perfect crystal's in the same functional, a hybrid's from a coarse mesh plus r²SCAN's change to a fine one, and they aren't shifted to the measured gap. As a check of the size, r²SCAN's lowest structures were relaxed again in the large cell. There is no spin–orbit coupling, dispersion term or vibrational energy. Each run's spin is collinear and fixed. Open shells with no net spin were tried only on dangling bonds in a covalent crystal, or where some moments had turned over by themselves. Holes on separate anions were mostly tried only with parallel spins, so their net spin is undecided.", "known_error": "Against 60 measured levels of pairs, most of them in Si and none a deep one in an oxide, this method's HSE06 missed by 0.09 eV on average and by at most 0.42, so close levels or spins may be in the wrong order, and 14 of the 60 came out metastable or at or beyond a band's edge. Against 18 measured binding energies HSE06 missed by 0.21 eV on average and by at most 0.74, nearly always binding too strongly. Other functionals' values weren't checked against measurements. Levels in wide-gap oxides and nitrides are probably less sure, since they move with the share of exact exchange. The large cell moved about 95% of r²SCAN's levels and bindings by 0.09 eV or less, though it tends to move a layered host's further. Searching 61 defects again, with three times the random moves, found a lower state in HSE06 for 5 of them, by 0.2 to 0.5 eV, and at 7 of 183 stable charges.", "definitions": "The two parts are nearest neighbours of their kinds of site, and an interstitial lies beside its partner or on an atom beside it. A binding energy is the separate parts' energy less the pair's, so it's positive where they attract. At a fixed charge the parts share it in the cheapest way that their counted states allow, which may leave a hole (h⁺) or an electron (e⁻) to the crystal. At a given Fermi level each has its own stable charge, and electrons come and go at that level. A neutral defect is the lowest of its neutral state and its charged ones with their carriers given to the crystal, at the band's edge or self-trapped. Each charge has the lowest sites, shape and spin that were found for it, so a level may join states on unlike sites. Levels are thermodynamic. Stable charges, structures and unlabelled values are HSE06's. A level at or just beyond an edge is of a localised state, and may lie inside the real gap, above all where HSE06's is too narrow. Another functional's values are for the same charges, from its own valence band, and may lie outside its own gap. They're left out where no such state was obtained in it, or its lowest isn't counted. A state isn't counted if a carrier has over 30% of its weight spread on the far half of the atoms, so shallow, hydrogen-like levels are missing, and such a donor or acceptor shows as charged across the gap. Nor is one in which the host breaks down at an extreme charge, by joining its anions with more holes than the parts bring or by further atoms leaving their sites, though most that have a milder charge's shape do count, as do most pairs with v_O at +2. Such states weren't searched in full. A state's energy is its cell's less the perfect cell's, with its electrons exchanged at the valence band's top and no reservoir for its atoms. Its nearest atoms are in Å from its middle. An atom's moment is the spin in its share of the cell, which can be a neighbour's dangling bond's. A small v is a vacancy.", "notes_with_values_in_HSE06_unless_they_name_another_method": [], "band_gap_eV": {"HSE06": 5.6, "PBE0": 6.32, "r2SCAN": 4.88}, "binding_energies": {"at_fixed_charge": [{"reaction": "Ge_Al(+1) + O_N(+1) → Ge_Al–O_N(+2)", "binding_eV": {"HSE06": -1.12, "PBE0": -1.12, "r2SCAN": -1.11, "r2SCAN_in_the_large_cell": -1.1}}, {"reaction": "Ge_Al(-1) + O_N(+1) → Ge_Al–O_N(0)", "binding_eV": {"HSE06": 2.29, "PBE0": 2.29, "r2SCAN": 2.27, "r2SCAN_in_the_large_cell": 2.26}}, {"reaction": "Ge_Al(-1) + O_N(-1) → Ge_Al–O_N(-2)", "binding_eV": {"HSE06": 1.85, "PBE0": 1.85, "r2SCAN": 1.92, "r2SCAN_in_the_large_cell": 1.96}}], "by_fermi_level_in_HSE06": [{"fermi_level": "the valence band's top", "reaction": "Ge_Al(+1) + O_N(+1) → Ge_Al–O_N(+2)", "binding_eV": {"HSE06": -1.12}}, {"fermi_level": "mid-gap", "reaction": "Ge_Al(+1) + O_N(+1) → Ge_Al–O_N(+2)", "binding_eV": {"HSE06": -1.12}}, {"fermi_level": "the conduction band's bottom", "reaction": "Ge_Al(-1) + O_N(-1) → Ge_Al–O_N(-2)", "binding_eV": {"HSE06": 1.85}}], "between_neutral_defects_in_HSE06": {"binding_eV": {"HSE06": 3.3}, "with_their_carriers_in_the_crystal": []}, "further_apart_in_r2SCAN": {"charge": 2, "about": "Some pairings beyond nearest neighbours, on the nearest pair's kinds of site, each relaxed once at its spin, with no search. A negative energy means that it's bound more strongly.", "pairings": [{"sites_apart_Å": 3.08, "energy_above_the_nearest_pair_eV": {"r2SCAN": -0.59}}, {"sites_apart_Å": 3.64, "energy_above_the_nearest_pair_eV": {"r2SCAN": -0.66}}, {"sites_apart_Å": 3.64, "energy_above_the_nearest_pair_eV": {"r2SCAN": -0.65}}, {"sites_apart_Å": 4.37, "energy_above_the_nearest_pair_eV": {"r2SCAN": -0.72}}, {"sites_apart_Å": 4.37, "energy_above_the_nearest_pair_eV": {"r2SCAN": -0.7}}]}}, "stable_charges_in_HSE06": [2, 0, -2], "charge_transition_levels": [{"transition": "(+2/0)", "above_valence_band_eV": {"HSE06": 3.06, "PBE0": 3.44, "r2SCAN": 2.47, "r2SCAN_in_the_large_cell": 2.47}, "below_conduction_band_in_HSE06_eV": 2.53}, {"transition": "(0/-2)", "above_valence_band_eV": {"HSE06": 5.36, "PBE0": 5.74, "r2SCAN": 4.78, "r2SCAN_in_the_large_cell": 4.76}, "below_conduction_band_in_HSE06_eV": 0.24}], "levels_of_metastable_charges_between": [{"transition": "(+2/+1)", "above_valence_band_eV": {"HSE06": 3.14, "r2SCAN": 2.47}, "below_conduction_band_in_HSE06_eV": 2.46}, {"transition": "(+1/0)", "above_valence_band_eV": {"HSE06": 2.99, "r2SCAN": 2.47}, "below_conduction_band_in_HSE06_eV": 2.61}, {"transition": "(0/-1)", "above_valence_band_eV": {"HSE06": 5.5, "r2SCAN": 4.88}, "below_conduction_band_in_HSE06_eV": 0.1}, {"transition": "(-1/-2)", "above_valence_band_eV": {"HSE06": 5.22, "r2SCAN": 4.69}, "below_conduction_band_in_HSE06_eV": 0.37}], "parts_alone": {"Ge_Al": {"stable_charges_in_HSE06": [1, -1], "charge_transition_levels": [{"transition": "(+1/-1)", "above_valence_band_eV": {"HSE06": 4.77, "PBE0": 5.15, "r2SCAN": 4.16, "r2SCAN_in_the_large_cell": 4.16}, "below_conduction_band_in_HSE06_eV": 0.83}], "levels_of_metastable_charges_between": [{"transition": "(+1/0)", "above_valence_band_eV": {"HSE06": 5.24, "PBE0": 5.63, "r2SCAN": 4.56, "r2SCAN_in_the_large_cell": 4.56}, "below_conduction_band_in_HSE06_eV": 0.36}, {"transition": "(0/-1)", "above_valence_band_eV": {"HSE06": 4.3, "PBE0": 4.67, "r2SCAN": 3.76, "r2SCAN_in_the_large_cell": 3.75}, "below_conduction_band_in_HSE06_eV": 1.3}]}, "O_N": {"stable_charges_in_HSE06": [1, -1], "charge_transition_levels": [{"transition": "(+1/-1)", "above_valence_band_eV": {"HSE06": 5.14, "PBE0": 5.52, "r2SCAN": 4.61, "r2SCAN_in_the_large_cell": 4.62}, "below_conduction_band_in_HSE06_eV": 0.46}], "levels_of_metastable_charges_between": [{"transition": "(+1/0)", "above_valence_band_eV": {"HSE06": 5.31, "PBE0": 5.69, "r2SCAN": 4.69, "r2SCAN_in_the_large_cell": 4.69}, "below_conduction_band_in_HSE06_eV": 0.29}, {"transition": "(0/-1)", "above_valence_band_eV": {"HSE06": 4.97, "PBE0": 5.35, "r2SCAN": 4.53, "r2SCAN_in_the_large_cell": 4.54}, "below_conduction_band_in_HSE06_eV": 0.62}]}}, "states": [{"method": "HSE06", "charge": 2, "stable_for_fermi_levels_eV": [0.0, 3.06], "net_spin_μB": 0, "structure": "One Ge lies on a 4-fold site of Al, with 3 N at 1.83 Å and 1 O at 1.99 Å. One O lies on a 4-fold site of N, with 3 Al at 1.98 to 1.99 Å and 1 Ge at 1.99 Å. Those two atoms are 1.99 Å apart.", "energy_eV": {"HSE06": -3942.484}, "of_which_Kumagai_Oba_correction_eV": 0.939, "nearest_atoms": ["Ge 0.00 0.00 -0.99", "O 0.00 0.00 0.99", "N 1.53 -0.89 -1.45", "N 0.00 1.77 -1.45", "N -1.54 -0.89 -1.45", "Al 1.62 -0.94 1.65", "Al -1.62 -0.94 1.65", "Al 0.00 1.87 1.65"], "next_state_found": {"method": "HSE06", "higher_by_eV": {"HSE06": 0.03}, "net_spin_μB": 0, "structure": "One Ge lies on a 4-fold site of Al, with 3 N at 1.83 to 1.84 Å and 1 O at 1.96 Å. One O lies on a 4-fold site of N, with 1 Ge at 1.96 Å and 3 Al at 1.99 to 2.02 Å. Those two atoms are 1.96 Å apart."}}, {"method": "HSE06", "charge": 1, "stable_for_fermi_levels_eV": null, "net_spin_μB": 1, "structure": "One Ge lies on a 4-fold site of Al, with 3 N at 1.89 to 1.90 Å. One O lies 0.48 Å from a 4-fold site of N, with 3 Al at 1.83 to 1.84 Å. Those two atoms are 2.48 Å apart. Its largest moments, in μB, are 0.43 on Ge, 0.17 on O and 0.11 on N.", "energy_eV": {"HSE06": -3939.344}, "of_which_Kumagai_Oba_correction_eV": 0.263}, {"method": "HSE06", "charge": 0, "stable_for_fermi_levels_eV": [3.06, 5.36], "net_spin_μB": 0, "structure": "One Ge lies on a 4-fold site of Al, with 3 N at 1.97 to 1.98 Å. One O lies 0.83 Å from a 4-fold site of N, with 3 Al at 1.78 to 1.81 Å. Those two atoms are 2.68 Å apart.", "energy_eV": {"HSE06": -3936.355}, "of_which_Kumagai_Oba_correction_eV": 0, "nearest_atoms": ["Ge -1.06 0.63 0.51", "O 1.06 -0.63 -0.51", "Al 0.51 -0.30 -2.18", "Al 0.49 -2.09 0.39", "Al 2.03 0.61 0.39", "N -1.23 0.71 2.48", "N -1.19 2.49 -0.14", "N -2.73 -0.22 -0.14", "N 3.62 -0.25 -0.15", "N 2.03 -3.03 -0.15"], "next_state_found": {"method": "HSE06", "higher_by_eV": {"HSE06": 0.11}, "net_spin_μB": 0, "structure": "One Ge lies on a 4-fold site of Al, with 3 N at 1.97 Å. One O lies 0.89 Å from a 4-fold site of N, with 4 Al at 1.84 to 2.10 Å. Those two atoms are 2.72 Å apart."}}, {"method": "HSE06", "charge": -1, "stable_for_fermi_levels_eV": null, "net_spin_μB": 1, "structure": "One Ge lies 0.34 Å from a 4-fold site of Al, with 3 N at 1.98 to 2.33 Å. One O lies 0.89 Å from a 4-fold site of N, with 3 Al at 1.77 to 1.84 Å. Those two atoms are 2.60 Å apart. Its largest moments, in μB, are 0.34 on Ge, 0.13 on N and 0.12 on Al.", "energy_eV": {"HSE06": -3930.857}, "of_which_Kumagai_Oba_correction_eV": 0.134}, {"method": "HSE06", "charge": -2, "stable_for_fermi_levels_eV": [5.36, 5.6], "net_spin_μB": 0, "structure": "One Ge lies 0.44 Å from a 4-fold site of Al, with 3 N at 2.10 to 2.53 Å and 2 Al at 2.70 Å. One O lies 0.62 Å from a 4-fold site of N, with 3 Al at 1.78 to 1.80 Å. Those two atoms are 2.93 Å apart. Of the host's other atoms, these have drawn together: N–Al from 3.08 to 1.99 Å.", "energy_eV": {"HSE06": -3925.633}, "of_which_Kumagai_Oba_correction_eV": 0.655, "nearest_atoms": ["Ge -1.17 0.68 0.57", "O 1.17 -0.68 -0.57", "Al 0.74 -0.43 -2.28", "Al 0.71 -2.19 0.30", "Al 2.24 0.48 0.30", "N -2.56 -0.52 -0.44", "N -0.84 2.49 -0.44", "N -0.87 0.50 3.07"], "next_state_found": {"method": "HSE06", "higher_by_eV": {"HSE06": 0.14}, "net_spin_μB": 0, "structure": "One Ge lies 0.39 Å from a 4-fold site of Al, with 2 N at 2.03 to 2.04 Å, 1 Al at 2.54 Å and 1 O at 2.55 Å. One O lies 0.99 Å from a 4-fold site of N, with 3 Al at 1.77 to 1.92 Å. Those two atoms are 2.55 Å apart. Of the host's other atoms, these have drawn together: N–Al from 3.08 to 2.05 Å."}}, {"method": "HSE06", "charge": -3, "stable_for_fermi_levels_eV": null, "net_spin_μB": 1, "structure": "One Ge lies 0.58 Å from a 4-fold site of Al, with 2 N at 2.08 to 2.38 Å, 2 Al at 2.46 to 2.64 Å and 1 O at 2.47 Å. One O lies between the sites, with 3 Al at 1.78 to 1.92 Å. A 4-fold site of N is empty, 1.35 Å from the Ge and 1.12 Å from the O. Those two atoms are 2.47 Å apart. Of the host's other atoms, these have drawn together: N–Al from 3.08 to 2.08 Å. Its largest moments, in μB, are 0.33 on Ge, 0.12 on N and 0.11 on Al.", "energy_eV": {"HSE06": -3919.534}, "of_which_Kumagai_Oba_correction_eV": 1.498}, {"method": "HSE06", "charge": -4, "stable_for_fermi_levels_eV": null, "net_spin_μB": 0, "structure": "One Ge lies 0.73 Å from a 4-fold site of Al, with 2 N at 2.12 to 2.74 Å, 3 Al at 2.41 to 2.73 Å and 1 O at 2.44 Å. One O lies between the sites, with 3 Al at 1.79 to 1.91 Å. A 4-fold site of N is empty, 1.22 Å from the Ge and 1.23 Å from the O. Those two atoms are 2.44 Å apart. Of the host's other atoms, these have drawn together: N–Al from 3.08 to 2.08 Å.", "energy_eV": {"HSE06": -3913.606}, "of_which_Kumagai_Oba_correction_eV": 2.759}], "search": {"charges_tried": [-4, -3, -2, -1, 0, 1, 2, 3, 4], "r2SCAN_relaxations_in_the_small_cell": 488, "r2SCAN_relaxations_in_the_main_cell": 54, "HSE06_relaxations": 25}, "host_crystal": {"lattice": "relaxed in r²SCAN", "primitive_cell_Å": ["3.1066 0.0000 0.0000", "-1.5533 2.6904 0.0000", "0.0000 0.0000 4.9785"], "atoms_Å": ["Al 0.0000 1.7936 0.0010", "Al 1.5533 0.8968 2.4902", "N 0.0000 1.7936 1.9008", "N 1.5533 0.8968 4.3900"], "static_permittivity_in_r2SCAN_xx_yy_zz": [7.7, 7.7, 9.1], "supercells": {"small": {"atoms": 72, "nearest_image_Å": 9.6}, "main": {"atoms": 160, "nearest_image_Å": 12.4, "matrix": [[-4, 0, 0], [1, -2, 2], [2, 5, 0]], "k_point": [0.188, 0.145, 0.25]}, "large": {"atoms": 320, "nearest_image_Å": 15.9}}}, "run_times": ["search of many r²SCAN relaxations, four at a time, in the small cell, 13 runs (72 atoms): 348 to 1,106 s each on 16 vCPUs (AMD EPYC).", "r²SCAN relaxation, in the main cell, 60 runs: 26 to 141 s each on 8 vCPUs (AMD EPYC, Intel Xeon).", "HSE06 band edges, in the primitive cell (4 atoms): 8 s on 32 vCPUs (AMD EPYC).", "r²SCAN band edges, in the primitive cell, 2 runs (4 atoms): 6 to 10 s each on 32 vCPUs (AMD EPYC).", "HSE06 relaxation, in the main cell, 26 runs: 5 to 11 s each on one H100.", "r²SCAN relaxation, in the large cell: 29 s on 32 vCPUs (AMD EPYC).", "r²SCAN relaxation, in the large cell, 3 runs: 4 to 5 s each on one H100.", "PBE0 relaxation, in the main cell, 4 runs: 4 to 5 s each on one H100.", "PBE0 band edges, in the primitive cell (4 atoms): 9 s on 32 vCPUs (AMD EPYC)."]}